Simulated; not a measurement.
{"formula": "RbI", "space_group": "Fm-3m", "property": "the electronic and static permittivities, Born charges and optical vibrations at Γ", "method": {"name": "the dielectric response, starting from the crystal as relaxed in B3LYP", "program": "our DFT code", "run_in": "B3LYP", "as_run": ["Our DFT code calculated the response to a field and the vibrations at Γ by perturbation theory in B3LYP, for the relaxed crystal."], "by_quantity": ["birefringence: B3LYP, of the electrons alone, at long wavelengths; in size", "refractive index: B3LYP, of the electrons alone, at long wavelengths"], "in_general": "Perturbation theory gives the electronic permittivity and, except in most magnets, the Born charges. Where it can't take the ground state's functional, another stands in. Harmonic vibrations give the ions' part. Against measurements, r²SCAN's electronic permittivity was typically 5% off (HSE06's 2%), at worst 31% high or 66% low, and the top frequency 3%. Across 120 crystals, r²SCAN's static permittivity was typically 4% off below 20, and 21% above. Our DFT code gives the electrons' response and force constants. A repeat uses VASP. Our own scripts take slopes where runs give only forces or Berry phases, impose symmetry and sum rules, find the modes, and apply Gonze and Lee's formulas."}, "notes": ["Our DFT code calculated the response to a field and the vibrations at Γ by perturbation theory in B3LYP, for the relaxed crystal."], "values": {"electronic_permittivity": 2.52, "static_permittivity": 5.7, "refractive_index": 1.588, "birefringence": 0, "lowest_optical_vibration_at_Γ_in_cm⁻¹": 62, "highest_vibration_at_Γ_without_the_longitudinal_shift_in_cm⁻¹": 62, "highest_vibration_at_Γ_with_the_longitudinal_shift_in_cm⁻¹": 93}, "structure": {"cell": {"a": 7.574}, "sites": [["Rb", "4a", 0, 0, 0], ["I", "4b", 0.5, 0.5, 0.5]], "relaxed_in": "B3LYP", "starting_structure": "a measured one from the Crystallography Open Database"}, "notes_on_the_results": {"notes": ["Electronic permittivity ε∞, with the ions held: 2.52. Well below the gap and above the vibrations, the mean gives a refractive index of 1.588.", "Born charges in e, as means over directions: Rb +1.17, I −1.17.", "Static permittivity, with the ions free and the cell held: 5.65. The ions' part comes from the vibration at 62 cm⁻¹, whose kinetic energy is 60% Rb and 40% I.", "Optical vibrations at Γ, without the longitudinal shift, in cm⁻¹: 62* (×3). Those marked * are infrared-active. With the field that a long polar wave brings, the highest frequency in any direction is 93 cm⁻¹."]}, "run_times": {"this_calculation": ["Our DFT code, B3LYP DFPT Γ-point phonons with their ground state (2 atoms, 5×5×5 k-mesh): 34 s on 16 vCPUs (Intel Xeon).", "Our DFT code, B3LYP single point (2 atoms, 3×3×3 k-mesh): 3 s on 16 vCPUs (Intel Xeon).", "Our DFT code, B3LYP DFPT permittivity and Born charges with their ground state, 2 runs (2 atoms): 8 s (3×3×3 k-mesh) and 20 s (5×5×5 k-mesh) on 16 vCPUs (Intel Xeon).", "Together these used 17 vCPU-minutes."]}}